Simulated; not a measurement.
{"formula": "ScAgAu2Ga2", "space_group": "P-3m1", "property": "relaxed structure and formation energy", "method": {"name": "r²SCAN", "program": "our DFT code", "known_error": "On alloys and other crystals with few anions or none in our tests, it missed measured formation enthalpies by 0.05 eV per atom and volumes by 1.5% on average. Its competing phases and elements may have used any of our builds. Put on one zero, their energies agreed within 0.13 meV per atom in nine of ten, but about one magnetic run in fifty ended in another state."}, "notes": ["A learned potential took the relaxation's first steps, and DFT finished it. No distortion of lower symmetry was looked for, except any that an order of spins or orbitals brings, so the crystal may be unstable against one.", "The values with spin–orbit coupling rest on a further run, with no atom moved. All the others leave it out. In our tests on six compounds, our DFT code and VASP differed by 0.01 eV per atom on average in the coupling's effect on the formation energy.", "The hull is built from a list of measured and predicted phases of these elements, in the same method. Most of those were relaxed by a learned potential and then loosely by DFT, which in a few left the potential's cell as it was.", "In our tests the cohesive energies of 22 transition metals missed by 0.4 eV per atom on average, and a compound carries its elements' errors in proportion.", "The states at the Fermi level are averaged over about 0.1 eV.", "The formation energy is relative to hcp Sc (ferromagnetic in r²SCAN, unlike the real metal; the moments lower that metal by about 40 meV per Sc atom), fcc Ag, fcc Au and α-Ga.", "Our list of phases has no other structure of this formula, so none was compared."], "values": {"formation_energy_eV_per_atom": -0.458, "energy_above_hull_meV_per_atom": 31, "cohesive_energy_eV_per_atom": 3.7, "band_gap_eV": 0.0, "states_at_fermi_level_per_eV_per_atom": 0.49, "unenhanced_sommerfeld_coefficient_mJ_per_K2_per_mol_of_atoms": 1.16, "density_g_per_cm3": 10.74, "volume_Å3_per_atom": 17.68, "magnetic_order": "none", "formation_energy_with_spin_orbit_eV_per_atom": -0.476, "band_gap_with_spin_orbit_eV": 0.0, "states_at_fermi_level_with_spin_orbit_per_eV_per_atom": 0.47, "dimensions_of_bonding": 3, "is_polar": false, "nearest_neighbours_Å": {"Au–Ga": 2.57, "Ag–Ga": 2.96, "Sc–Au": 2.98}, "neighbours": {"Sc": "6 Au at 2.98 Å, 6 Ga at 3.04 Å and 2 Ag at 3.09 Å", "Ag": "6 Ga at 2.96 Å, 6 Au at 3.02 Å and 2 Sc at 3.09 Å", "Au": "5 Ga (3 at 2.57, 1 at 3.06 and 1 at 3.11 Å), 3 Sc at 2.98 Å and 3 Ag at 3.02 Å", "Ga": "5 Au (3 at 2.57, 1 at 3.06 and 1 at 3.11 Å), 3 Ag at 2.96 Å and 3 Sc at 3.04 Å"}, "shortest_distances_of_other_pairs_Å": {"Ga–Ga": 3.91, "Au–Au": 3.95}, "lowest_mixture_of_other_formulas": [{"formula": "AuGa2", "space_group": "Fm-3m", "share_of_atoms": 0.333, "formation_energy_eV_per_atom": -0.225, "structure_is_from": "the Materials Project"}, {"formula": "ScAuGa", "space_group": "Imm2", "share_of_atoms": 0.333, "formation_energy_eV_per_atom": -0.805, "structure_is_by_analogy": true}, {"formula": "ScAu2", "space_group": "I4/mmm", "share_of_atoms": 0.167, "formation_energy_eV_per_atom": -0.874, "structure_is_from": "the Materials Project"}, {"formula": "Ag", "share_of_atoms": 0.167}], "energy_above_that_mixture_meV_per_atom": 31}, "structure": {"cell": {"a": 4.454, "c": 6.173}, "sites": [["Sc", "1a", 0, 0, 0], ["Ag", "1b", 0, 0, 0.5], ["Au", "2d", "1/3", "2/3", 0.2428], ["Ga", "2d", "1/3", "2/3", 0.7388]], "relaxed_in": "r²SCAN", "before_relaxation": {"source": "a calculated one from the Alexandria database", "space_group": "P-3m1", "cell": {"a": 4.49, "c": 6.247}, "sites": [["Sc", "1a", 0, 0, 0], ["Ag", "1b", 0, 0, 0.5], ["Au", "2d", "1/3", "2/3", 0.2409], ["Ga", "2d", "1/3", "2/3", 0.7352]]}}, "notes_on_the_results": {"notes": ["No lower state came from starting with parallel or opposed spins."]}, "run_times": {"relaxation_and_ground_state": ["The learned potential PET-MAD, first guess at the structure, which DFT may not use (6 atoms): 15 s on 4 vCPUs (AMD EPYC).", "Our DFT code, r²SCAN single point, 7 runs: from 8 s (6 atoms, 384 k-points, light settings) to 19 s (12 atoms, 192 k-points, spin-polarised, light settings) on 4 vCPUs (AMD EPYC), summing to 82 s.", "Our DFT code, r²SCAN single point, 2 runs (12 atoms, 192 k-points, spin-polarised, light settings): 9 to 12 s each on 16 vCPUs (AMD EPYC).", "Our DFT code, r²SCAN relaxation (6 atoms, 450 k-points, 6 steps): 20 s on 4 vCPUs (AMD EPYC).", "Our DFT code, r²SCAN relaxation (6 atoms, 972 k-points, 4 steps): 9 s on 16 vCPUs (AMD EPYC).", "Our DFT code, r²SCAN single point with band energies (6 atoms, 525 k-points, bands at 231 k-points): 19 s on 4 vCPUs (AMD EPYC).", "Our DFT code, r²SCAN single point with density of states (6 atoms, 240 k-points, 1,920-point k-mesh for the density of states): 11 s on 4 vCPUs (AMD EPYC).", "Our DFT code, r²SCAN+SOC single point with density of states (6 atoms, 240 k-points, 1,920-point k-mesh for the density of states): 16 s on 16 vCPUs (AMD EPYC).", "Together these used 22 vCPU-minutes."]}}